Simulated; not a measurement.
{"formula": "SrYb(OH)2Br2", "space_group": "P3m1", "property": "refractive index and optical absorption", "method": {"name": "r²SCAN by independent particles, moved to HSE06's gap, without excitons, local fields, phonons or spin–orbit coupling", "program": "dft", "known_error": "We have no test on compounds of ytterbium, and in our tests on 54 other crystals with direct gaps over 1.2 eV, it missed the refractive index measured below the gap by 3% on average."}, "notes": ["The onsets share the error of HSE06's gap. In our tests on two compounds of divalent ytterbium, HSE06's gap without spin–orbit coupling was 0.3 and 0.85 eV narrower than the measured one.", "HSE06 puts ytterbium's filled 4f levels too high, so a gap that starts from them is too narrow, and far too narrow with the coupling.", "The remaining notes are on the crystal's structure and ground state.", "r²SCAN binds trivalent Yb too weakly, by about 0.6 eV for each Yb atom beyond its usual error, and divalent YbCl₂ by 0.4, in our tests against measurement.", "r²SCAN puts ytterbium's filled 4f states too high, so the real gap may be much wider than r²SCAN's.", "With spin–orbit coupling a gap in r²SCAN is usually too narrow, so it needn't be nearer the real one than the gap without."], "caution": "Some of these results are doubtful; see the notes after them.", "structure": {"cell": {"a": 4.064, "c": 10.445}, "sites": [["Sr", "1a", 0, 0, 0], ["Yb", "1b", "1/3", "2/3", 0.4989], ["O", "1c", "2/3", "1/3", 0.4445], ["O", "1c", "2/3", "1/3", 0.9341], ["H", "1c", "2/3", "1/3", 0.3519], ["H", "1c", "2/3", "1/3", 0.8415], ["Br", "1a", 0, 0, 0.6848], ["Br", "1b", "1/3", "2/3", 0.2018]], "relaxed_in": "r²SCAN", "starting_structure": "a calculated one from the Open Quantum Materials Database"}, "values": {"refractive_index_at_long_wavelengths": 1.79, "electronic_permittivity": 3.2, "refractive_index_at_589_nm": 1.86, "refractive_index_at_589_nm_by_polarisation": {"across c": 1.85, "along c": 1.87}, "birefringence_at_long_wavelengths": 0.015, "birefringence_at_589_nm": 0.016, "abbe_number": null, "onset_of_direct_absorption_at_1_per_μm_eV": 2.45, "onset_above_band_gap_eV": 0.21, "onset_of_direct_absorption_at_10_per_μm_eV": 3.51, "direct_absorption_at_589_nm_per_μm": 0, "efficiency_of_an_ideal_solar_cell_0.5_μm_thick_by_direct_absorption_percent": 12.0}, "ground_state": {"method": "r²SCAN", "program": "dft", "energy_above_hull_meV_per_atom": 69, "magnetic_order": "none"}, "notes_on_the_results": {"notes": ["The shift to HSE06's gap, of 1.94 eV, is probably set by d or f levels. It would then be false for the other transitions, and this spectrum far from the real one.", "Every transition is moved up by 1.94 eV, which makes the least direct gap 2.30 eV, as in HSE06. The band gap in HSE06 is 2.24 eV, and without phonons nothing is absorbed between the two.", "The transition across r²SCAN's least direct gap, at Γ, is weak: its Kane energy 2|p|²/m is 0.01 eV, as a mean over polarisations (0.02 across c and 0.00 along c). That is summed over the 6 transitions within about 0.03 eV of the lowest. No transition at that point up to 3.0 eV higher has a mean Kane energy of 1 eV.", "The polarisations' onsets lie close together: their spread, from where one reaches 1 per μm to where all do, is 0.03 eV.", "Up to 9 eV, the mean ε₂, smoothed by 0.1 eV, has peaks of 1.8 at 3.9 eV, 0.64 at 4.8 eV, 0.87 at 5.4 eV and 0.70 at 7.6 eV.", "The mean index rises by 0.0728 from 656 to 486 nm, for an Abbe number of 11.8, which doesn't count, since the crystal absorbs at or near those wavelengths.", "Sunlight (AM1.5G) offers 10.0 mA/cm² above the band gap of 2.24 eV, of which a film 500 nm thick on a mirror, with no reflection at its front, absorbs 6.8 by direct transitions. With only the radiative loss of a perfect absorber with that gap, a film's efficiency would be 12.0%. That is as uncertain as the absorption near the edge.", "The shift exceeds the gap that it corrects, so the strength of the absorption near the edge is uncertain. r²SCAN misplaces the f levels of Yb, so the transitions from or to them are unreliable.", "Spin–orbit coupling, which is left out, narrows the least direct gap by 0.61 eV, and may move the onsets by as much. The absorption at 589 nm could then be much stronger. A solar cell's efficiency could be far from this one.", "The remaining notes are on the crystal's structure and ground state.", "Spin–orbit coupling takes the ground state's density of states at the Fermi level from 0.00 to 0.91 per eV per atom."]}, "run_times": {"this_property": ["HSE06 single point with band energies (8 atoms, 144 k-points, bands at 3 k-points): 98 s on 16 vCPUs (Intel Xeon).", "r²SCAN single point with independent-particle optics (8 atoms, 243 k-points, 71 bands, k·p interpolation between the k-points): 53 s on 4 vCPUs (Intel Xeon).", "r²SCAN single point with independent-particle optics (8 atoms, 243 k-points, 1 k-point for the optics, 21 empty bands): 27 s on 4 vCPUs (Intel Xeon).", "Together these used 31 vCPU-minutes."]}}